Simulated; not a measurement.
{"formula": "La2Ni2SbP", "space_group": "P-6m2", "property": "optical response and colour of a metal", "method": {"name": "r²SCAN", "program": "dft", "known_error": "In our tests on 21 metals, its reflectance near 633 nm missed the measured one by 4 percentage points in the median, but by 19 to 28 in copper, TiN and AuAl₂, and in an earlier test by 38 in VN."}, "notes": ["The spectrum is that of independent particles, without local fields or spin–orbit coupling. The free electrons' damping isn't calculated, but taken as 0.1 eV. The transitions between bands are smeared by 0.1 eV, and their lifetimes, which would smooth peaks and dips, are left out.", "A reflectance is a flat surface's at normal incidence, and the colour is that of its mirror reflection in daylight. They and ε are means over polarisations. The film is free-standing and has that mean ε, and the sunlight is AM1.5G. The sphere is far smaller than the wavelength, and a value for a range is a mean over photon energy.", "r²SCAN misplaces the f levels of La, so the transitions from or to them are unreliable.", "The lowest plasmon is taken as the first energy at which ε₁ rises through zero with an ε₂ under 2, or under 5 if that zero is sharp. The strongest peak of energy loss can lie far higher. Over 8 eV ε₁ often grazes zero, so the plasmon can be many eV wide, and another zero could have counted. Its energy hasn't been tested against measurement."], "values": {"unscreened_plasma_energy_of_free_electrons_eV": 2.7, "least_unscreened_plasma_energy_over_polarisations_eV": 1.46, "polarisation_of_plasmon_and_onset": "across c", "lowest_plasmon_eV": 13.6, "interband_onset_eV": null, "reflectance_percent": {"450 nm": 37, "550 nm": 43, "633 nm": 48, "650 nm": 46}, "permittivity_at_633_nm": {"ε1": 5.3, "ε2": 18}, "interband_ε2": {"0.5 eV": 19, "0.75 eV": 19, "1 eV": 23, "1.25 eV": 17, "1.5 eV": 14, "2 eV": 17, "3 eV": 8.7, "5 eV": 8.8}, "colour_CIELAB": {"L*": 72, "a*": 1, "b*": 9, "C*": 9}, "sunlight_absorbed_by_an_opaque_piece_percent": 55, "daylight_through_a_10_nm_film_percent": 33, "width_of_hyperbolic_range_eV": 0.0, "absorption_of_a_small_sphere_in_water_um2_per_um3": {"400 to 700 nm": 17, "700 to 1350 nm": 6.3}, "mean_interband_ε2_from_800_to_2500_nm": 18}, "structure": {"cell": {"a": 4.204, "c": 8.474}, "sites": [["La", "2g", 0, 0, 0.2314], ["Ni", "1c", "1/3", "2/3", 0], ["Ni", "1f", "2/3", "1/3", 0.5], ["Sb", "1d", "1/3", "2/3", 0.5], ["P", "1e", "2/3", "1/3", 0]], "relaxed_in": "r²SCAN", "starting_structure": "a calculated one from the Open Quantum Materials Database"}, "ground_state": {"method": "r²SCAN", "program": "dft", "energy_above_hull_meV_per_atom": 77, "magnetic_order": "none"}, "notes_on_the_results": {"notes": ["The free electrons' plasma energy is 2.70 eV (3.1 across c and 1.5 along c). The plasmon is given for light polarised across c, where the crystal conducts best. That polarisation's ε₁ first rises through zero at 0.78 eV, but with an ε₂ of 20 that is too damped to count as a plasmon. The lowest zero that is sharp, or has little loss, is the plasmon at 13.60 eV.", "Up to 8 eV, the mean ε₂ of the transitions between bands has local peaks of 23 at 1.0 eV, 18 at 2.0 eV and 11 at 5.2 eV. For light polarised across c, the ε₂ of the transitions between bands is already over 1 at 0.3 eV, the lowest energy that is looked at, so no onset is given. A clear window, in which it stays under 1 just above the plasmon, is looked for only where the plasmon lies under 5 eV.", "At 633 nm, depending on the polarisation, it reflects 45% across c and 52% along c, a contrast of 6 points by the unrounded values.", "Between 0.5 and 5 eV, a small sphere of it in water absorbs with its most prominent peak at 4.32 eV, where its cross-section for each volume is 38 μm² per μm³ and ε is 1.9 + 8.0i for the polarisation that absorbs most. The sphere's plasmon needs ε₁ near −3.5 and a small ε₂.", "From 5.46 eV to 6.47 eV, ε₁ is negative for one polarisation and positive for another, and that is the widest of several such stretches. But to count as hyperbolic it has to be larger in size than ε₂ in both, and no such range is 0.05 eV wide. Within that stretch it comes nearest at 5.97 eV, where ε is −1.6 + 8.6i across c and 1.7 + 9.0i along c."]}, "run_times": {"this_property": ["r²SCAN single point with independent-particle optics (6 atoms, 500 k-points, 112 bands, k·p interpolation between the k-points): 61 s on 4 vCPUs (AMD EPYC)."]}}